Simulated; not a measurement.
{"formula": "K2Li2CeO4", "space_group": "C2/m", "property": "refractive index and optical absorption", "method": {"name": "r²SCAN by independent particles, moved to HSE06's gap, without excitons, local fields, phonons or spin–orbit coupling", "program": "dft", "known_error": "In our tests on 54 crystals with direct gaps over 1.2 eV, it missed the refractive index measured below the gap by 3% on average, while Abbe numbers were about a quarter too high, and absorption near the edge was often only half the measured."}, "notes": ["r²SCAN misplaces the f levels of Ce, so the transitions from or to them are unreliable.", "The onsets share the error of HSE06's gap. In our three tests on gaps that end in an empty f level, HSE06 without spin–orbit coupling lay 0 to 1.1 eV above the measured optical gap.", "Coordinates of k are in the reciprocal axes of the conventional cell.", "The remaining notes are on the crystal's structure and ground state.", "The gap in r²SCAN is typically 20 to 30% too narrow, by our tests."], "caution": "Some of these results are doubtful; see the notes after them.", "values": {"refractive_index_at_long_wavelengths": 1.8, "electronic_permittivity": 3.25, "refractive_index_at_589_nm": 1.84, "refractive_index_at_589_nm_by_polarisation": {"at 12° from c": 1.77, "along b": 1.87, "at 10° from a": 1.88}, "birefringence_at_long_wavelengths": 0.102, "birefringence_at_589_nm": 0.115, "abbe_number": 30, "onset_of_direct_absorption_at_1_per_μm_eV": 4.49, "onset_above_band_gap_eV": 0.18, "onset_of_direct_absorption_at_10_per_μm_eV": 4.75, "direct_absorption_at_589_nm_per_μm": 0, "efficiency_of_an_ideal_solar_cell_0.5_μm_thick_by_direct_absorption_percent": 0.0}, "structure": {"cell": {"a": 12.412, "b": 3.508, "c": 6.395, "beta": 111.86}, "sites": [["K", "4i", 0.14, 0, 0.5682], ["Li", "4i", 0.3167, 0, 0.0175], ["Ce", "2a", 0, 0, 0], ["O", "4i", 0.1941, 0, 0.1368], ["O", "4i", 0.4815, 0, 0.2143]], "relaxed_in": "r²SCAN", "starting_structure": "a calculated one from the Alexandria database"}, "ground_state": {"method": "r²SCAN", "program": "dft", "energy_above_hull_meV_per_atom": 23, "magnetic_order": "none"}, "notes_on_the_results": {"notes": ["Every transition is moved up by 1.63 eV, which makes the least direct gap 4.34 eV, as in HSE06. The band gap in HSE06 is 4.31 eV, and without phonons nothing is absorbed between the two.", "The transition across r²SCAN's least direct gap, at the zone-boundary point k = (0, 0, 0.5), is forbidden or nearly so: its Kane energy 2|p|²/m is under 0.01 eV. No transition at that point up to 3.0 eV higher has a mean Kane energy of 1 eV.", "Some polarisation reaches 1 per μm at 4.39 eV, and at 4.69 eV all of them do, a spread of 0.30 eV. The first polarisation lies at 6° from a and the last at 43° from a, 48° apart.", "Up to 11 eV, the mean ε₂, smoothed by 0.1 eV, has peaks of 2.6 at 6.6 eV and 4.2 at 10.6 eV.", "Spin–orbit coupling, which is left out, narrows the band gap by 0.09 eV, and may move the onsets by as much."]}, "run_times": {"this_property": ["HSE06 single point with band energies (9 atoms, 80 k-points, bands at 7 k-points): 2.0 min on 16 vCPUs (Intel Xeon).", "r²SCAN single point with independent-particle optics (9 atoms, 128 k-points, 71 bands, k·p interpolation between the k-points): 61 s on 4 vCPUs (Intel Xeon).", "r²SCAN single point with independent-particle optics (9 atoms, 128 k-points, 1 k-point for the optics, 27 empty bands): 32 s on 4 vCPUs (Intel Xeon).", "Together these used 39 vCPU-minutes."]}}